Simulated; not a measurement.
{"formula": "Ba4MgAu", "space_group": "P-1", "property": "pair of antisites", "of": {"defect": "two of Au, Ba and Mg on each other's sites", "charge": 0}, "method": {"name": "r²SCAN supercell, relaxed in a fixed cell", "program": "dft", "known_error": "It wasn't checked against measurement; in our tests larger cells changed it by up to 0.52 eV, and may change it by more where the two atoms aren't neighbours or leave their sites."}, "notes": ["An element's sites are numbered in the order in which the structure lists them.", "The values leave out spin–orbit coupling."], "caution": "The crystal's structure or ground state is in some doubt; see the notes after the results.", "structure": {"cell": {"a": 7.737, "b": 8.46, "c": 9.626, "alpha": 107.17, "beta": 100.66, "gamma": 104.8}, "sites": [["Ba", "2i", 0.015, 0.3791, 0.2545], ["Ba", "2i", 0.1318, 0.8684, 0.2334], ["Ba", "2i", 0.3901, 0.3288, 0.6369], ["Ba", "2i", 0.4201, 0.2141, 0.0196], ["Mg", "2i", 0.3495, 0.8634, 0.6156], ["Au", "2i", 0.2232, 0.5097, 0.0118]], "relaxed_in": "r²SCAN", "starting_structure": "a calculated one from the Alexandria database"}, "values": {"energy_to_exchange_two_nearby_atoms_eV": null}, "ground_state": {"method": "r²SCAN", "program": "dft", "energy_above_hull_meV_per_atom": 46, "magnetic_order": "ferromagnetic", "kind_of_order_is_decided_in_this_method": false}, "notes_on_the_results": {"notes": ["Its energy isn't settled. A pair that lies 0.90 eV above the cheapest fails a check. Of the 24 atoms over 5.2 Å away, it moves 10 by more than the 0.5 Å that is allowed. The largest such move is Ba's 1.89 Å, so the supercell may be too small for it, or the crystal unstable. In a supercell of 48 atoms that repeats every 12.8 Å, the calculation gave 0.41 eV for the exchange of Au–Mg (5.57 Å). The swap is set against the supercell relaxed without it, which lies 0.05 eV above the undistorted crystal. The cell's net moment changed by −0.85 μB. A lone swap's energy in this crystal may be very different, so nothing here counts as a value. A learned potential (PET-OMat) gave DFT its first guess. Au–Ba3 (3.70 Å), Ba3–Mg (3.71 Å), Au–Ba1 (3.36 Å), Au–Ba2 (3.46 Å), Au–Ba1 (3.38 Å), Au–Ba2 (3.48 Å), Au–Ba4 (6.10 Å), Au–Ba1 (6.81 Å), Au–Ba2 (6.98 Å) and Au–Ba2 (6.55 Å) don't count, since on relaxing one of the two atoms goes back to its own site, or to another site of its element, or a like atom takes the site that it left.", "The remaining notes are on the crystal's structure and ground state.", "The crystal's relaxation moved far from the starting structure.", "The crystal's relaxation began in space group C2/c with 12 atoms in the primitive cell, and didn't keep that symmetry.", "The magnetic order is undecided, since a rougher run with opposed spins, which are slight within the atomic spheres, ended near or below parallel spins and wasn't followed up. DFT often gives a metal weak moments that the real one lacks, so this one's may not be real."]}, "run_times": {"this_property": ["The learned potential PET-OMat, relaxations of a supercell with an antisite pair, 2 runs (48 atoms): 66 s (17 defect positions) and 1.7 min (10 defect positions) on 16 vCPUs.", "r²SCAN relaxation in a fixed cell, 27 runs (48 atoms, 12 k-points, spin-polarised): from 7.2 min (5 steps) to 3.5 h (38 steps) on 16 vCPUs, summing to 26 h.", "r²SCAN single point, 7 runs (spin-polarised): from 94 s (12 atoms, 48 k-points) to 87 min (48 atoms, 80 k-points) on 16 vCPUs, summing to 4.8 h.", "r²SCAN single point (48 atoms, 80 k-points, spin-polarised): 62 min on 32 vCPUs (Intel Xeon).", "Together these used 531 vCPU-hours.", "Its runs, timed or not, include those on the perfect crystal."]}}